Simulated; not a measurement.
{"formula": "Ba2Sr2BiSbO", "space_group": "I4mm", "property": "relaxed structure and formation energy", "method": {"name": "r²SCAN+rVV10", "program": "dft", "known_error": "On compounds with a large volume per atom in our tests, it missed measured formation enthalpies by 0.06 eV per atom and volumes by 1.7% on average. Its competing phases and elements may have used one too. Put on one zero, their energies agreed within 0.13 meV per atom in nine of ten, but about one magnetic run in fifty ended in another state."}, "notes": ["A learned potential took the relaxation's first steps, and DFT finished it. No distortion of lower symmetry was looked for, except any that an order of spins or orbitals brings, so the crystal may be unstable against one.", "The values with spin–orbit coupling rest on a further run, with no atom moved. All the others leave it out.", "The hull is built from a list of measured and predicted phases of these elements, in the same method. Most of those were relaxed by a learned potential and then loosely by DFT, which in a few left the potential's cell as it was.", "Without spin–orbit coupling, which lowers free atoms of Tl, Pb, Bi and Po, the cohesive energy is too high.", "A label such as Ba1 counts that element's sites, in the structure's order.", "Our list of phases has no other structure of this formula, so none was compared.", "Its two gaps alone don't show whether spin–orbit coupling has inverted the bands.", "Without spin–orbit coupling, the gap in r²SCAN+rVV10 of a compound of Pb, Bi or Po can be far wider than the real one, as it is in PbTe and Bi₂Te₃.", "With spin–orbit coupling a gap in r²SCAN+rVV10 is usually too narrow, unless the bands are inverted, so it needn't be nearer the real one than the gap without."], "values": {"formation_energy_eV_per_atom": -1.833, "energy_above_hull_meV_per_atom": 0, "cohesive_energy_eV_per_atom": 4.19, "band_gap_eV": 0.79, "gap_is_direct": true, "least_direct_gap_eV": 0.79, "density_g_per_cm3": 5.69, "volume_Å3_per_atom": 33.22, "magnetic_order": "none", "formation_energy_with_spin_orbit_eV_per_atom": -1.825, "band_gap_with_spin_orbit_eV": 0.37, "least_direct_gap_with_spin_orbit_eV": 0.37, "dimensions_of_bonding": 3, "is_polar": true, "nearest_neighbours_Å": {"Sr–O": 2.54, "Ba–O": 2.87, "Sr–Sb": 3.47, "Sr–Bi": 3.52}, "neighbours": {"Ba1": "1 O at 2.87 Å, 4 Sb at 3.64 Å and 1 Bi at 3.64 Å", "Ba2": "1 O at 3.16 Å, 1 Sb at 3.57 Å and 4 Bi at 3.65 Å", "Sr": "2 O at 2.54 Å (177° apart), 2 Sb at 3.47 Å and 2 Bi at 3.52 Å", "Bi": "4 Sr at 3.52 Å and 5 Ba (1 at 3.64 and 4 at 3.65 Å)", "Sb": "4 Sr at 3.47 Å and 5 Ba (1 at 3.57 and 4 at 3.64 Å)", "O": "4 Sr at 2.54 Å and 2 Ba at 2.87 and 3.16 Å [OSr₄Ba₂ octahedron, uneven bonds]"}, "shortest_distances_of_other_pairs_Å": {"Sr–Sr": 3.59, "Ba–Sr": 3.89}, "lowest_mixture_of_other_formulas": [{"formula": "Ba2Sr2Bi2O", "space_group": "I4/mmm", "share_of_atoms": 0.5, "formation_energy_eV_per_atom": -1.783, "structure_is_from": "Alexandria"}, {"formula": "Ba2Sr2Sb2O", "space_group": "I4/mmm", "share_of_atoms": 0.5, "formation_energy_eV_per_atom": -1.883, "structure_is_from": "OQMD"}], "energy_above_that_mixture_meV_per_atom": 0}, "structure": {"cell": {"a": 5.078, "c": 18.033}, "sites": [["Ba", "2a", 0, 0, 0], ["Ba", "2a", 0, 0, 0.3345], ["Sr", "4b", 0, 0.5, 0.1631], ["Bi", "2a", 0, 0, 0.798], ["Sb", "2a", 0, 0, 0.5322], ["O", "2a", 0, 0, 0.1591]], "relaxed_in": "r²SCAN+rVV10", "before_relaxation": {"source": "a calculated one from the Open Quantum Materials Database", "space_group": "I4mm", "cell": {"a": 5.12, "c": 18.221}, "sites": [["Ba", "2a", 0, 0, 0], ["Ba", "2a", 0, 0, 0.3347], ["Sr", "4b", 0, 0.5, 0.1648], ["Bi", "2a", 0, 0, 0.8003], ["Sb", "2a", 0, 0, 0.5333], ["O", "2a", 0, 0, 0.1637]]}}, "notes_on_the_results": {"notes": ["The formation energy is relative to bcc Ba, fcc Sr (ferromagnetic in r²SCAN+rVV10, unlike the real metal; the moments lower it by about 8 meV per atom), rhombohedral Bi, rhombohedral Sb and O₂ molecules.", "No moments survive from a start with parallel spins.", "The band gap is direct, at the zone-boundary point k = (0, 0, 1). Here k is in the reciprocal axes of the conventional cell."]}, "run_times": {"relaxation_and_ground_state": ["The learned potential PET-MAD, first guess at the structure, which DFT may not use (7 atoms): 17 s on 4 vCPUs (AMD EPYC).", "r²SCAN+rVV10 single point, 3 runs (7 atoms): from 9 s (75 k-points) to 16 s (243 k-points) on 4 vCPUs (AMD EPYC), summing to 38 s.", "r²SCAN+rVV10 relaxation (7 atoms, 72 k-points, 6 steps): 21 s on 4 vCPUs (AMD EPYC).", "r²SCAN+rVV10 single point with band energies, 2 runs (7 atoms, 100 k-points): 10 s (bands at 3 k-points) and 21 s (bands at 61 k-points) on 4 vCPUs (AMD EPYC).", "r²SCAN+rVV10+SOC single point with band energies, 2 runs (7 atoms, 75 k-points): 9 s (bands at 6 k-points) and 12 s (with a search for the band edges over many further k-points) on 16 vCPUs (AMD EPYC).", "Together these used 13 vCPU-minutes."]}}